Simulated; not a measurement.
{"formula": "CaPbAc2O6", "space_group": "P2_1/c", "property": "spin–orbit splittings at the band edges", "method": {"name": "r²SCAN with spin–orbit coupling", "program": "dft", "known_error": "In our tests on 11 semiconductors with no atom heavier than tellurium, r²SCAN's split-off energies were typically 5% under the measured ones (in Carrier and Wei, arXiv:cond-mat/0403409), while its gaps are usually too narrow, and its spin splittings have had only one test against measurement (Sakano et al., arXiv:1205.3005)."}, "notes": ["The bands, and so the gap, were made self-consistent with spin–orbit coupling, with no atom moved.", "The crystal has an inversion, which with time reversal keeps every level twofold, so no band's spins are split.", "Coordinates of k are in the reciprocal axes of the conventional cell.", "The remaining notes are on the crystal's structure and ground state.", "The gap in r²SCAN is typically 20 to 30% too narrow, by our tests."], "values": {"r²SCAN_gap_without_the_coupling_eV": 2.92, "r²SCAN_gap_with_the_coupling_eV": 2.9, "valence_top_at": "zone-boundary point k = (0.5, 0, 0)", "conduction_bottom_at": "Γ", "valence_spin_splitting_meV": 0, "valence_spin_splitting_coefficient_α_eV_Å": 0, "conduction_spin_splitting_meV": 0, "conduction_spin_splitting_coefficient_α_eV_Å": 0}, "structure": {"cell": {"a": 5.96, "b": 6.177, "c": 10.421, "beta": 124.87}, "sites": [["Ca", "2a", 0, 0, 0], ["Pb", "2d", 0.5, 0, 0.5], ["Ac", "4e", 0.264, 0.0529, 0.7494], ["O", "4e", 0.1467, 0.0458, 0.258], ["O", "4e", 0.2623, 0.6926, 0.0564], ["O", "4e", 0.3722, 0.2076, 0.0617]], "relaxed_in": "r²SCAN", "starting_structure": "a calculated one from the Alexandria database"}, "ground_state": {"method": "r²SCAN", "program": "dft", "energy_above_hull_meV_per_atom": 0, "magnetic_order": "none"}, "notes_on_the_results": {"notes": ["Without the coupling, neither edge is a threefold level that lies clear of the other bands, so no split-off energy is given."]}, "run_times": {"this_property": ["r²SCAN+SOC single point with band energies (20 atoms, 36 k-points, with a search for the band edges over many further k-points): 3.9 min on 16 vCPUs (AMD EPYC)."]}}